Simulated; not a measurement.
{"formula": "AgCd2GaSe4", "space_group": "Pmn2_1", "property": "relaxed structure and formation energy", "method": {"name": "r²SCAN+rVV10", "program": "dft", "known_error": "On compounds with a large volume per atom in our tests, it missed measured formation enthalpies by 0.06 eV per atom and volumes by 1.7% on average. Its competing phases and elements may have used any of our builds. Put on one zero, their energies agreed within 0.13 meV per atom in nine of ten, but about one magnetic run in fifty ended in another state."}, "notes": ["A learned potential took the relaxation's first steps, and DFT finished it. No distortion of lower symmetry was looked for, except any that an order of spins or orbitals brings, so the crystal may be unstable against one.", "The hull is built from a list of measured and predicted phases of these elements, in the same method. Most of those were relaxed by a learned potential and then loosely by DFT, which in a few left the potential's cell as it was.", "In our tests the cohesive energies of 22 transition metals missed by 0.4 eV per atom on average, and a compound carries its elements' errors in proportion.", "A label such as Se1 counts that element's sites, in the structure's order.", "The formation energy is relative to fcc Ag, hcp Cd, α-Ga and trigonal Se.", "r²SCAN+rVV10 puts Cu's and Ag's filled d levels too high, so such a compound's gap is typically 0.6 to 1.1 eV too narrow, and can close."], "structure": {"cell": {"a": 8.481, "b": 7.217, "c": 6.912}, "sites": [["Ag", "2a", 0, 0.1579, 0], ["Cd", "4b", 0.2466, 0.3252, 0.495], ["Ga", "2a", 0, 0.8228, 0.4997], ["Se", "2a", 0, 0.1367, 0.6183], ["Se", "2a", 0, 0.822, 0.1513], ["Se", "4b", 0.2369, 0.6744, 0.6128]], "relaxed_in": "r²SCAN+rVV10", "before_relaxation": {"source": "a calculated one from the Open Quantum Materials Database", "space_group": "Pmn2_1", "cell": {"a": 8.6, "b": 7.335, "c": 7.016}, "sites": [["Ag", "2a", 0, 0.1595, 0], ["Cd", "4b", 0.2469, 0.3231, 0.4959], ["Ga", "2a", 0, 0.8205, 0.5009], ["Se", "2a", 0, 0.1353, 0.6198], ["Se", "2a", 0, 0.8252, 0.1515], ["Se", "4b", 0.2382, 0.6728, 0.6133]]}}, "values": {"formation_energy_eV_per_atom": -0.618, "energy_above_hull_meV_per_atom": 2, "cohesive_energy_eV_per_atom": 3.08, "band_gap_eV": 0.98, "gap_is_direct": true, "least_direct_gap_eV": 0.98, "density_g_per_cm3": 5.64, "volume_Å3_per_atom": 26.44, "magnetic_order": "none", "dimensions_of_bonding": 3, "is_polar": true, "nearest_neighbours_Å": {"Ga–Se": 2.41, "Cd–Se": 2.63, "Ag–Se": 2.64}, "neighbours": {"Ag": "4 Se (2 at 2.64 and 2 at 2.65 Å) [AgSe₄ tetrahedron, angles 108 to 114°]", "Cd": "4 Se (1 at 2.63, 1 at 2.64 and 2 at 2.65 Å) [CdSe₄ tetrahedron]", "Ga": "4 Se at 2.41 Å [GaSe₄ tetrahedron]", "Se1": "1 Ga at 2.41 Å, 2 Cd at 2.64 Å and 1 Ag at 2.64 Å", "Se2": "1 Ga at 2.41 Å, 2 Cd at 2.63 Å and 1 Ag at 2.64 Å", "Se3": "1 Ga at 2.41 Å, 2 Cd at 2.65 Å and 1 Ag at 2.65 Å"}, "lowest_mixture_of_other_formulas": [{"formula": "CdSe", "space_group": "P6_3mc", "share_of_atoms": 0.5, "formation_energy_eV_per_atom": -0.726, "structure_is_from": "the Materials Project"}, {"formula": "AgGaSe2", "space_group": "I-42d", "share_of_atoms": 0.5, "formation_energy_eV_per_atom": -0.515, "structure_is_from": "the Materials Project"}], "energy_above_that_mixture_meV_per_atom": 2}, "measured": ["Measured: band gap 1.7 eV (293 K, optical absorption edge).", "Measured on AgCd2GaSe4 (orthorhombic wurtzite superstructure): density 5.763 g/cm³ (calculated from lattice parameters)."], "notes_on_the_results": {"notes": ["Through its 4 Se, Ag shares corners with 8 Cd and 4 Ga. Through its 4 Se, Cd shares corners with 4 Ag, 4 Cd (Cd–Se–Cd 105 to 110°) and 4 Ga. Through its 4 Se, Ga shares corners with 4 Ag and 8 Cd.", "Another structure of this formula, one from Alexandria in space group I-42m, is level with the crystal, and has nearly the same volume.", "No moments survive from a start with parallel spins.", "The band gap is direct, at Γ."]}, "run_times": {"relaxation_and_ground_state": ["The learned potential PET-MAD, first guess at the structure, which DFT may not use (16 atoms): 17 s on 4 vCPUs (AMD EPYC).", "r²SCAN+rVV10 single point (16 atoms, 24 k-points, spin-polarised): 39 s on 4 vCPUs (AMD EPYC).", "r²SCAN+rVV10 single point, 2 runs (16 atoms): 18 s (96 k-points) and 24 s (128 k-points) on 16 vCPUs (AMD EPYC).", "r²SCAN+rVV10 relaxation (16 atoms, 48 k-points, 5 steps): 24 s on 16 vCPUs (AMD EPYC).", "r²SCAN+rVV10 single point with band energies (16 atoms, 72 k-points, bands at 63 k-points): 36 s on 16 vCPUs (AMD EPYC).", "r²SCAN+rVV10 single point with band energies (16 atoms, 72 k-points, bands at 4 k-points): 50 s on 4 vCPUs (AMD EPYC).", "Together these used 34 vCPU-minutes."]}}